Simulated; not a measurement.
{"formula": "Tl2BiAsTe4", "space_group": "P2/m", "property": "effective masses", "method": {"name": "r²SCAN+rVV10 without spin–orbit coupling or phonons, as the bare bands' conductivity masses, averaged over each edge's carriers at 300 K", "program": "The DFT code and BoltzTraP2 26.3.1", "known_error": "In our tests on two lead chalcogenides, of whose gaps spin–orbit coupling takes much, masses without it were about four times the measured ones or more."}, "notes": ["A carrier's mass is the harmonic mean over directions.", "The distance to the next band is the least at one k-point, among the states within 0.1 eV of the edge.", "Coordinates of k are in the reciprocal axes of the conventional cell.", "The remaining notes are on the crystal's structure and ground state.", "Without spin–orbit coupling, the gap in r²SCAN+rVV10 of a compound of Pb, Bi or Po can be far wider than the real one, as it is in PbTe and Bi₂Te₃.", "With spin–orbit coupling a gap in r²SCAN+rVV10 is usually too narrow, so it needn't be nearer the real one than the gap without."], "caution": "Some of these results are doubtful; see the notes after them.", "structure": {"cell": {"a": 7.628, "b": 4.381, "c": 8.19, "beta": 107.91}, "sites": [["Tl", "1a", 0, 0, 0], ["Tl", "1e", 0.5, 0.5, 0], ["Bi", "1f", 0, 0.5, 0.5], ["As", "1g", 0.5, 0, 0.5], ["Te", "2m", 0.257, 0, 0.7195], ["Te", "2n", 0.28, 0.5, 0.2911]], "relaxed_in": "r²SCAN+rVV10", "starting_structure": "a calculated one, made by putting other elements into a structure from the Materials Project or the Crystallography Open Database and relaxing it with the learned potential PET-OMat"}, "values": {"electron_mass_mₑ": 0.14, "electron_masses_by_direction_mₑ": {"along b": 0.1, "at 17° from [101]": 0.13, "at 12° from [10−1]": 0.2}, "electron_density_of_states_mass_mₑ": 0.12, "effective_density_of_conduction_states_at_300_K_per_cm3": 1.1e+18, "conduction_bottom_at": "Γ", "distance_to_the_next_conduction_band_eV": 0.13, "hole_mass_mₑ": 0.17, "hole_masses_by_direction_mₑ": {"at 16° from [101]": 0.18, "across that direction": 0.17}, "hole_density_of_states_mass_mₑ": 0.42, "effective_density_of_valence_states_at_300_K_per_cm3": 6.7e+18, "valence_top_at": "near k = (0.25, 0, −0.47)", "distance_to_the_next_valence_band_eV": 0.58}, "ground_state": {"method": "r²SCAN+rVV10", "program": "dft", "energy_above_hull_meV_per_atom": 27, "magnetic_order": "none"}, "notes_on_the_results": {"notes": ["Spin–orbit coupling, which is left out, takes much of HSE06's gap, so the real masses may be far from these, and even several times lighter.", "With spin–orbit coupling HSE06 leaves little or no gap, so the real crystal may be a semimetal without these band edges."]}, "run_times": {"this_property": ["r²SCAN+rVV10 single point with band energies, 6 runs (8 atoms, 96 k-points): from 14 s (bands at 286 k-points) to 33 s (bands at 320 k-points) on 16 vCPUs (Intel Xeon), summing to 1.9 min.", "r²SCAN+rVV10 single point with band energies (8 atoms, 96 k-points, bands at 1 k-point): 11 s on 4 vCPUs (Intel Xeon).", "BoltzTraP2, band interpolation and Boltzmann transport (8 atoms, 4 bands, 690 irreducible k-points): 23 s on 4 vCPUs (Intel Xeon).", "Together these used 33 vCPU-minutes."]}}